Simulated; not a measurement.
{"formula": "Y8Ge5Te", "space_group": "I-4", "property": "electric field gradients and quadrupole couplings", "method": {"name": "r²SCAN", "program": "dft", "known_error": "In our tests on 74 crystals, none a known magnet or with a U, 83 quadrupole couplings lay typically 10% from the measured ones, but small ones can be far off, and in four salts with nearly degenerate d orbitals Fe's Mössbauer splittings were mostly 1.6 to 3 times too large."}, "notes": ["The gradients are for atoms at rest. Vzz is the tensor's principal value of largest size. A coupling is the size of eQVzz/h, for the isotope's tabulated quadrupole moment Q (Stone, IAEA, INDC(NDS)-0833, 2021). A site's number counts its element's sites in the structure's order.", "Spin–orbit coupling is left out, which can move the gradients at and beside Te. In our tests it moved some heavy elements' by next to nothing, and Bi's in Bi₂Se₃ by over half.", "The gradients are those of the magnetic state, whose order, uneven filling of the orbitals or slight distortion can give a site a gradient or an asymmetry that the structure's symmetry forbids. Where it makes a site's atoms differ, the largest is given. An NQR line leaves out the hyperfine field of that order, which would split it."], "caution": "Some of these results are doubtful; see the notes after them.", "values": {"sites": {"Y1": {"Vzz_1e21_V_per_m2": 2.67, "asymmetry": 0.28}, "Y2": {"Vzz_1e21_V_per_m2": 4.35, "asymmetry": 0.61}, "Ge1": {"Vzz_1e21_V_per_m2": 6.49, "asymmetry": 0.0, "Vzz_axis": "along c", "isotope": "73Ge", "quadrupole_coupling_size_MHz": 30.8, "highest_NQR_line_MHz": 5.13}, "Ge2": {"Vzz_1e21_V_per_m2": 6.22, "asymmetry": 0.56, "Vzz_axis": "at right angles to c", "isotope": "73Ge", "quadrupole_coupling_size_MHz": 29.5, "highest_NQR_line_MHz": 4.78}, "Te": {"Vzz_1e21_V_per_m2": 8.4, "asymmetry": 0.0}}}, "structure": {"cell": {"a": 8.944, "c": 8.825}, "sites": [["Y", "8g", 0.0666, 0.3108, 0.9353], ["Y", "8g", 0.0698, 0.1704, 0.3133], ["Ge", "2a", 0, 0, 0], ["Ge", "8g", 0.1319, 0.2507, 0.6233], ["Te", "2c", 0, 0.5, 0.25]], "relaxed_in": "r²SCAN", "starting_structure": "a guess, made by putting other elements into a known structure and scaling its cell"}, "ground_state": {"method": "r²SCAN", "program": "dft", "energy_above_hull_meV_per_atom": 49, "magnetic_order": "ferromagnetic"}, "notes_on_the_results": {"notes": ["By Löwdin's projections, Ge1's p orbital along the axis of Vzz holds 1.08 electrons, and the two across it 1.14 each on average; Ge2's p orbital along the axis of Vzz holds 1.09 electrons, and the two across it 1.14 each on average. These counts move charge from anions to cations, so they compare only between sites with like neighbours, and to about 0.03 electron. In our tests an imbalance of under 0.2 electron followed the gradient poorly.", "At Y1, Y2 and Te, a coarser mesh of k-points may change the gradient by up to a quarter, or by 0.04 × 10²¹ V/m² where it is small.", "The remaining notes are on the crystal's structure and ground state.", "DFT often gives a metal weak moments that the real one lacks, so this one's may not be real."]}, "run_times": {"this_property": ["r²SCAN single point with electric field gradients, 2 runs (14 atoms, spin-polarised): 56 s (256 k-points) and 1.7 min (500 k-points) on 16 vCPUs (AMD EPYC).", "r²SCAN single point (14 atoms, 256 k-points, spin-polarised): 78 s on 16 vCPUs (AMD EPYC).", "Together these used 63 vCPU-minutes."]}}